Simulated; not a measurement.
{"formula": "BeO", "space_group": "P6_3mc", "property": "a dopant's or impurity's charge states, levels and formation energy", "of": {"defect": "W on Be's site"}, "series": ["Guests on Be's site in BeO (P6_3mc)", "W on Be's site in different crystals"], "results": {"r²SCAN": {"method": {"name": "r²SCAN supercell at one k-point, searched from several starting structures in PBEsol, corrected for its size, and set against HSE06's band edges, with the energies of the states that are stable or nearly so from a larger supercell of 224 atoms", "program": "VASP 6.6.1 for the supercells and the alignment of the band edges, and our DFT code for the host's permittivities, gap in HSE06 and competing phases, with our own scripts for the search, the relaxations and the size correction", "known_error": "As it's run here, against 33 measured levels of 4d and 5d metals on a site (21 in Si or Ge), this method was 0.18 eV off on average, or 14% of the gap (35% at worst), and mostly too high, where guessing mid-gap is 26% off. Any that it didn't find in the gap (5) count as at its edge. That passed our mark. The tests of the method as it's run here weren't blind: the calculation, and our rules for which values count, were refined after results on those cases had been seen, though nothing was fitted to them. Formation energies were checked only for 8 interstitial 3d metals in Si, and were 0.43 eV (16%) from measured ones on average, and mostly too low.", "formation_energies": "They are VASP's, all lowered by 0.19 eV, which is our DFT code's difference from it on single points at a charge of +1, each with its own elements. That is because VASP's PAW files here are lighter. At a charge of +4 the shifted energy still lies about 0.17 eV above our DFT code's."}, "values": {"host_band_gap_in_HSE06_eV": 9.56, "stable_charges": [4, 3, 2, 1, 0, -1, -2, -3, -4], "further_charges_may_be_stable": true, "transition_levels": [{"charges": "+4/+3", "above_valence_band_eV": 1.25, "below_conduction_band_eV": 8.32}, {"charges": "+3/+2", "above_valence_band_eV": 2.19, "below_conduction_band_eV": 7.38}, {"charges": "+2/+1", "above_valence_band_eV": 4.6, "below_conduction_band_eV": 4.96}, {"charges": "+1/0", "above_valence_band_eV": 5.78, "below_conduction_band_eV": 3.79}, {"charges": "0/-1", "above_valence_band_eV": 7.14, "below_conduction_band_eV": 2.42}, {"charges": "-1/-2", "above_valence_band_eV": 7.87, "below_conduction_band_eV": 1.7}, {"charges": "-2/-3", "above_valence_band_eV": 8.46, "below_conduction_band_eV": 1.11}, {"charges": "-3/-4", "above_valence_band_eV": 8.84, "below_conduction_band_eV": 0.73}], "formation_energy_with_fermi_level_at_valence_band_top_eV": {"+4": -5.13, "+3": -3.88, "+2": -1.7, "+1": 2.91, "0": 8.69, "-1": 15.83, "-2": 23.7, "-3": 32.15, "-4": 40.99}, "formation_energy_with_fermi_level_in_mid_gap_eV": 7.69, "growth_for_these_energies": {"favours_the_defect": "most", "chemical_potentials_from_elements_at_0_K_eV": {"W": 0.0, "Be": -2.8}, "in_equilibrium_with": ["elemental W", "solid WO₂ from the Materials Project"]}, "unpaired_electrons": {"+4": 0, "+3": 1, "+2": 2, "+1": null, "0": 0, "-1": 1, "-2": 0, "-3": 1, "-4": null}, "capture_of_a_carrier": {"charge_before": 2, "captures": "electron", "zero_phonon_line_eV": 4.96, "relaxation_energy_eV": 1.08, "mean_phonon_energy_meV": 108, "huang_rhys_factor": 10.0, "classical_barrier_to_nonradiative_capture_eV": 3.49, "emission_peak_if_radiative_eV": 3.88, "emission_width_at_300_K_eV": 0.82}}, "bader_charges": {"method": "Bader's partition of r²SCAN's density in our DFT code, on VASP's structures and spins, in units of e. They are usually much smaller than formal charges.", "by_the_cell's_charge": {"+4": {"guest": 3.07, "atom_that_it_replaces": 1.76, "nearest_neighbours": [{"element": "O", "count": 5, "mean_charge": -1.35, "in_the_perfect_crystal": -1.76}]}, "+3": {"guest": 2.72, "atom_that_it_replaces": 1.76, "nearest_neighbours": [{"element": "O", "count": 5, "mean_charge": -1.45, "in_the_perfect_crystal": -1.76}]}, "+2": {"guest": 2.31, "atom_that_it_replaces": 1.76, "nearest_neighbours": [{"element": "O", "count": 5, "mean_charge": -1.53, "in_the_perfect_crystal": -1.76}]}, "+1": {"guest": 1.81, "atom_that_it_replaces": 1.76, "nearest_neighbours": [{"element": "O", "count": 4, "mean_charge": -1.57, "in_the_perfect_crystal": -1.76}]}, "0": {"guest": 1.27, "atom_that_it_replaces": 1.76, "nearest_neighbours": [{"element": "O", "count": 5, "mean_charge": -1.65, "in_the_perfect_crystal": -1.76}]}, "−1": {"guest": 0.7, "atom_that_it_replaces": 1.76, "nearest_neighbours": [{"element": "Be", "count": 1, "mean_charge": 1.7, "in_the_perfect_crystal": 1.76}, {"element": "O", "count": 5, "mean_charge": -1.68, "in_the_perfect_crystal": -1.76}]}, "−2": {"guest": -0.03, "atom_that_it_replaces": 1.76, "nearest_neighbours": [{"element": "O", "count": 4, "mean_charge": -1.67, "in_the_perfect_crystal": -1.76}]}, "−3": {"guest": -0.72, "atom_that_it_replaces": 1.76, "nearest_neighbours": [{"element": "Be", "count": 2, "mean_charge": 1.71, "in_the_perfect_crystal": 1.76}, {"element": "O", "count": 4, "mean_charge": -1.69, "in_the_perfect_crystal": -1.76}]}, "−4": {"guest": -1.47, "atom_that_it_replaces": 1.76, "nearest_neighbours": [{"element": "Be", "count": 7, "mean_charge": 1.71, "in_the_perfect_crystal": 1.76}, {"element": "O", "count": 4, "mean_charge": -1.7, "in_the_perfect_crystal": -1.76}]}}}, "second_code": {"method": "Our DFT code repeated the stable states in r²SCAN as single points on VASP's structures and spins, with its own PAW files and its own energies of the elements. It then searched each for a lower electronic state, with the spin free and the atoms held. The structures, the band edges, any change in a larger supercell and any hydrogen-like estimate are taken from the first calculation, so those aren't checked.", "levels_above_valence_band": {"(+4/+3)": {"VASP_eV": 1.25, "dft_eV": 1.28, "difference_as_percent_of_the_gap": 0.4}, "(+3/+2)": {"VASP_eV": 2.19, "dft_eV": 2.26, "difference_as_percent_of_the_gap": 0.8}, "(+2/+1)": {"VASP_eV": 4.6, "dft_eV": 4.66, "difference_as_percent_of_the_gap": 0.6}, "(+1/0)": {"VASP_eV": 5.78, "dft_eV": 5.83, "difference_as_percent_of_the_gap": 0.5}, "(0/−1)": {"VASP_eV": 7.14, "dft_eV": 7.18, "difference_as_percent_of_the_gap": 0.4}, "(−1/−2)": {"VASP_eV": 7.87, "dft_eV": 7.82, "difference_as_percent_of_the_gap": -0.5}, "(−2/−3)": {"VASP_eV": 8.46, "dft_eV": 8.44, "difference_as_percent_of_the_gap": -0.2}, "(−3/−4)": {"VASP_eV": 8.84, "dft_eV": 8.82, "difference_as_percent_of_the_gap": -0.1}}, "formation_energy_from_the_elements_in_mid_gap": {"VASP_eV": 10.68, "dft_eV": 10.49, "difference_as_percent": -1.7}, "search_by_charge": {"+4": "It found no state more than 0.05 eV lower.", "+3": "It found no state more than 0.05 eV lower.", "+2": "It found no state more than 0.05 eV lower.", "+1": "It found no state more than 0.05 eV lower.", "0": "It found no state more than 0.05 eV lower.", "−1": "It found no state more than 0.05 eV lower.", "−2": "It found no state more than 0.05 eV lower.", "−3": "It found no state more than 0.05 eV lower.", "−4": "It found no state more than 0.05 eV lower."}}, "g0w0": {"method": "Our DFT code ran G₀W₀ from r²SCAN, without spin–orbit coupling, on the host's own cell, with a k-mesh of 5×5×3, and on the defect's closed shells, with the supercell's 104 sites and one k-point. A closed shell's quasiparticle gives the level with the atoms held, and our own code corrects that for the cell's size, taking its charge as a point. VASP's energy of the relaxation that follows is added where an electron leaves, and subtracted where one arrives. A level that takes several electrons at once is the mean of its steps. These levels weren't converged in the cell's size or checked against measurements, and a d or f level can depend strongly on the functional from which G₀W₀ starts.", "host's_gap_eV": 11.27, "levels": {"(+4/+3)": {"r²SCAN's_level_as_percent_of_HSE06's_gap": 13, "G₀W₀'s_level_above_its_valence_band_eV": 1.81, "as_percent_of_its_gap": 16, "steps": [{"from_charge": 4, "to_charge": 3, "G₀W₀'s_level_with_the_atoms_held_eV": 2.84, "r²SCAN's_relaxation_energy_eV": 1.16, "change_in_a_larger_supercell_eV": 0.13}]}, "(+1/0)": {"r²SCAN's_level_as_percent_of_HSE06's_gap": 60, "G₀W₀'s_level_above_its_valence_band_eV": 6.66, "as_percent_of_its_gap": 59, "steps": [{"from_charge": 0, "to_charge": 1, "G₀W₀'s_level_with_the_atoms_held_eV": 5.48, "r²SCAN's_relaxation_energy_eV": 1.19}]}, "(0/−1)": {"r²SCAN's_level_as_percent_of_HSE06's_gap": 75, "G₀W₀'s_level_above_its_valence_band_eV": 7.97, "as_percent_of_its_gap": 71, "steps": [{"from_charge": 0, "to_charge": -1, "G₀W₀'s_level_with_the_atoms_held_eV": 9.27, "r²SCAN's_relaxation_energy_eV": 1.19, "change_in_a_larger_supercell_eV": -0.11}]}, "(−1/−2)": {"r²SCAN's_level_as_percent_of_HSE06's_gap": 82, "G₀W₀'s_level_above_its_valence_band_eV": 8.74, "as_percent_of_its_gap": 78, "steps": [{"from_charge": -2, "to_charge": -1, "G₀W₀'s_level_with_the_atoms_held_eV": 7.14, "r²SCAN's_relaxation_energy_eV": 1.75, "change_in_a_larger_supercell_eV": -0.15}]}, "(−2/−3)": {"r²SCAN's_level_as_percent_of_HSE06's_gap": 88, "G₀W₀'s_level_above_its_valence_band_eV": 9.32, "as_percent_of_its_gap": 83, "steps": [{"from_charge": -2, "to_charge": -3, "G₀W₀'s_level_with_the_atoms_held_eV": 10.94, "r²SCAN's_relaxation_energy_eV": 1.27, "change_in_a_larger_supercell_eV": -0.34}]}, "(−3/−4)": {"r²SCAN's_level_as_percent_of_HSE06's_gap": 92, "G₀W₀'s_level_above_its_valence_band_eV": 9.75, "as_percent_of_its_gap": 87, "steps": [{"from_charge": -4, "to_charge": -3, "G₀W₀'s_level_with_the_atoms_held_eV": 8.65, "r²SCAN's_relaxation_energy_eV": 1.4, "change_in_a_larger_supercell_eV": -0.3}]}}}}, "HSE06": {"method": {"name": "HSE06 supercell at one k-point, with the atoms relaxed from where r²SCAN left them after a search in PBEsol, and corrected for its size, with r²SCAN's changes of energy in a larger supercell of 224 atoms", "program": "Our DFT code, after the semilocal runs in VASP 6.6.1, with our own scripts for the search, the relaxations and the size correction", "known_error": "As it's run here, against 33 measured levels of 4d and 5d metals on a site (21 in Si or Ge), this method was 0.12 eV off on average, or 10% of the gap (32% at worst), and mostly too high, where guessing mid-gap is 26% off. Any that it didn't find in the gap (6) count as at its edge. That passed our mark. The tests of the method as it's run here weren't blind: the calculation, and our rules for which values count, were refined after results on those cases had been seen, though nothing was fitted to them."}, "values": {"host_band_gap_eV": 9.56, "stable_charges": [4, 3, 2, 1, 0, -1, -2, -3, -4], "further_charges_may_be_stable": true, "transition_levels": [{"charges": "+4/+3", "above_valence_band_eV": 1.02, "below_conduction_band_eV": 8.55}, {"charges": "+3/+2", "above_valence_band_eV": 2.09, "below_conduction_band_eV": 7.48}, {"charges": "+2/+1", "above_valence_band_eV": 4.47, "below_conduction_band_eV": 5.09}, {"charges": "+1/0", "above_valence_band_eV": 5.66, "below_conduction_band_eV": 3.91}, {"charges": "0/-1", "above_valence_band_eV": 7.11, "below_conduction_band_eV": 2.45}, {"charges": "-1/-2", "above_valence_band_eV": 7.73, "below_conduction_band_eV": 1.84}, {"charges": "-2/-3", "above_valence_band_eV": 8.35, "below_conduction_band_eV": 1.22}, {"charges": "-3/-4", "above_valence_band_eV": 8.66, "below_conduction_band_eV": 0.9}], "capture_of_a_carrier": {"charge_before": 2, "captures": "electron", "zero_phonon_line_eV": 5.09, "relaxation_energy_eV": 1.11, "mean_phonon_energy_meV": 107, "huang_rhys_factor": 10.4, "classical_barrier_to_nonradiative_capture_eV": 3.56, "emission_peak_if_radiative_eV": 3.98, "emission_width_at_300_K_eV": 0.82}}}, "DD-RSH-CAM": {"method": {"name": "DD-RSH-CAM supercell at one k-point, with the atoms relaxed from where r²SCAN left them after a search in PBEsol, and corrected for its size, with r²SCAN's changes of energy in a larger supercell of 224 atoms", "program": "Our DFT code, after the semilocal runs in VASP 6.6.1, with our own scripts for the search, the relaxations and the size correction", "known_error": "As it's run here, against 31 measured levels of 4d and 5d metals on a site (21 in Si or Ge), this method was 0.17 eV off on average, or 13% of the gap (32% at worst), and mostly too high, where guessing mid-gap is 25% off. Any that it didn't find in the gap (6) count as at its edge. That passed our mark. It gave no value for 2 more. The tests of the method as it's run here weren't blind: the calculation, and our rules for which values count, were refined after results on those cases had been seen, though nothing was fitted to them."}, "values": {"host_band_gap_eV": 11.66, "stable_charges": [4, 3, 2, 1, 0, -1, -2, -3, -4], "further_charges_may_be_stable": true, "transition_levels": [{"charges": "+4/+3", "above_valence_band_eV": 2.16, "below_conduction_band_eV": 9.5}, {"charges": "+3/+2", "above_valence_band_eV": 3.28, "below_conduction_band_eV": 8.38}, {"charges": "+2/+1", "above_valence_band_eV": 5.95, "below_conduction_band_eV": 5.72}, {"charges": "+1/0", "above_valence_band_eV": 7.15, "below_conduction_band_eV": 4.51}, {"charges": "0/-1", "above_valence_band_eV": 8.61, "below_conduction_band_eV": 3.06}, {"charges": "-1/-2", "above_valence_band_eV": 9.35, "below_conduction_band_eV": 2.31}, {"charges": "-2/-3", "above_valence_band_eV": 9.8, "below_conduction_band_eV": 1.86}, {"charges": "-3/-4", "above_valence_band_eV": 10.14, "below_conduction_band_eV": 1.52}], "capture_of_a_carrier": {"charge_before": 1, "captures": "hole", "zero_phonon_line_eV": 5.95, "relaxation_energy_eV": 1.19, "mean_phonon_energy_meV": 105, "huang_rhys_factor": 11.3, "classical_barrier_to_nonradiative_capture_eV": 4.72, "emission_peak_if_radiative_eV": 4.75, "emission_width_at_300_K_eV": 0.85}}}}, "agreement": "The functionals r²SCAN, HSE06 and DD-RSH-CAM agree that this defect can turn positive (a donor level) or negative (an acceptor level), and that it is stable at a charge of +4, +3, +2, +1, 0, −1, −2, −3 and −4. A level counts here however deep it is, and needn't dope the crystal. Further charges may be stable in each. Of the levels that can be compared, (+4/+3) differs most: r²SCAN, HSE06 and DD-RSH-CAM put it 13%, 11% and 19% of the way up their gaps, and differ by 8% of the gap. These results aren't independent: the hybrids start from r²SCAN's structures and spins, or from each other's, and try no other charge, and r²SCAN takes HSE06's band edges.", "formation_energy_from_the_elements_in_mid_gap": {"about": "The guest comes from its element at 0 K, and any atom that it replaces returns to its own, so no compound limits their chemical potentials. The Fermi level is in the middle of HSE06's gap, and each method has its own lowest charge there. The elements have r²SCAN's structures and magnetic orders in each method, but for weak moments and moves worth under 0.05 eV, and any change that r²SCAN found in a larger supercell is added in each. Unless it's noted otherwise, the r²SCAN and rev-vdW-DF2 values are VASP's, shifted by our DFT code's difference from it on single points in r²SCAN. The HSE06 value comes from the same code and supercells as its levels, with no dispersion forces. The rev-vdW-DF2 value comes from single points in VASP on r²SCAN's structures and spins, at each charge within 0.5 eV of the lowest in r²SCAN. HSE06's and rev-vdW-DF2's formation energies haven't been checked against measurements. HSE06's value rests on elemental W, and a hybrid is poorly suited to a metal with partly filled d bands.", "r²SCAN": {"program": "VASP, shifted towards our DFT code", "charge": 1, "energy_eV": 10.49}, "HSE06": {"program": "our DFT code", "charge": 1, "energy_eV": 10.35, "by_charge_with_fermi_level_at_valence_band_top_eV": {"+4": -2.02, "+3": -1.0, "+2": 1.09, "+1": 5.56, "0": 11.22, "−1": 18.34, "−2": 26.06, "−3": 34.41, "−4": 43.07}}, "rev-vdW-DF2": {"program": "VASP, shifted towards our DFT code", "charge": 1, "energy_eV": 10.72}, "agreement": {"on_the_sign": "they agree", "spread_eV": 0.37, "spread_as_percent_of_the_mean_size": 4}}, "explaining_quantities": {"about": "These are for the first supercell, and the charges that came out stable, except those whose energy is only an estimate. Each functional relaxes from the last one's structure, and stops once it's predicted to gain under 8 meV more (16 in r²SCAN, after its first step), so distances may be a few hundredths of an Å off its own minimum, or still the last one's. One k-point can split bonds that should be equal, by as much as 6% for a soft centre in a narrow gap, and so a splitting of that size doesn't show a real distortion. A guest's move off its site may be false too. Orbitals are Kohn–Sham ones at the supercell's one k-point, which misses the band edges, and count from that functional's own valence-band top with no correction for the cell's charge, so they aren't transition levels. The nearest atoms needn't all be bonded.", "host_band_edges_on_r²SCAN's_structure_with_the_mean_potentials_aligned": {"r²SCAN": {"valence_band_top_eV": 0.0, "conduction_band_bottom_eV": 8.57}, "HSE06": {"valence_band_top_eV": -0.89, "conduction_band_bottom_eV": 8.67}}, "host_static_permittivity_in_r²SCAN_principal_values": [6.7, 6.7, 7.5], "r²SCAN": {"moments_and_shares": "within VASP's atomic spheres", "nearest_atoms_of_the_replaced_atom_Å": {"O": [1.64, 1.64, 1.64, 1.65]}, "by_charge": {"+4": {"nearest_atoms_Å": {"O": [1.79, 1.8, 1.8, 1.83, 2.13]}, "guest_off_its_site_Å": 0.25, "largest_move_of_a_host_atom_Å": 0.34, "the_cell's_moment_μB": 0, "highest_filled_orbital": {"eV": -0.38, "percent_on_the_guest": 0}, "lowest_empty_orbital": {"eV": 2.25, "percent_on_the_guest": 72}}, "+3": {"nearest_atoms_Å": {"O": [1.79, 1.84, 1.85, 1.93, 2.14]}, "guest_off_its_site_Å": 0.3, "largest_move_of_a_host_atom_Å": 0.3, "the_cell's_moment_μB": 1, "moment_on_the_guest_μB": 0.82, "highest_filled_orbital": {"eV": 1.8, "percent_on_the_guest": 73}, "lowest_empty_orbital": {"eV": 2.65, "percent_on_the_guest": 74}}, "+2": {"nearest_atoms_Å": {"O": [1.88, 1.89, 1.89, 2.0, 2.26]}, "guest_off_its_site_Å": 0.26, "largest_move_of_a_host_atom_Å": 0.32, "the_cell's_moment_μB": 2, "moment_on_the_guest_μB": 1.66, "highest_filled_orbital": {"eV": 2.36, "percent_on_the_guest": 76}, "lowest_empty_orbital": {"eV": 4.57, "percent_on_the_guest": 82}}, "+1": {"is_settled": false, "nearest_atoms_Å": {"O": [1.88, 1.94, 1.96, 2.1, 2.3]}, "guest_off_its_site_Å": 0.32, "largest_move_of_a_host_atom_Å": 0.39, "the_cell's_moment_μB": 1, "moment_on_the_guest_μB": 0.83, "highest_filled_orbital": {"eV": 4.45, "percent_on_the_guest": 83}, "lowest_empty_orbital": {"eV": 5.38, "percent_on_the_guest": 83}}, "0": {"nearest_atoms_Å": {"O": [1.98, 1.98, 1.99, 2.17, 2.31], "Be": [2.45, 2.45, 2.45]}, "guest_off_its_site_Å": 0.41, "largest_move_of_a_host_atom_Å": 0.43, "the_cell's_moment_μB": 0, "highest_filled_orbital": {"eV": 4.94, "percent_on_the_guest": 82}, "lowest_empty_orbital": {"eV": 6.49, "percent_on_the_guest": 76}}, "-1": {"nearest_atoms_Å": {"O": [1.98, 2.06, 2.06, 2.25, 2.31], "Be": [2.22]}, "guest_off_its_site_Å": 0.55, "largest_move_of_a_host_atom_Å": 0.66, "the_cell's_moment_μB": 1, "moment_on_the_guest_μB": 0.74, "highest_filled_orbital": {"eV": 5.62, "percent_on_the_guest": 74}, "lowest_empty_orbital": {"eV": 7.05, "percent_on_the_guest": 72}}, "-2": {"nearest_atoms_Å": {"O": [1.85, 2.15, 2.15, 2.15]}, "guest_off_its_site_Å": 0.51, "largest_move_of_a_host_atom_Å": 0.71, "the_cell's_moment_μB": 0, "highest_filled_orbital": {"eV": 5.37, "percent_on_the_guest": 72}, "lowest_empty_orbital": {"eV": 7.18, "percent_on_the_guest": 72}}, "-3": {"nearest_atoms_Å": {"O": [1.92, 2.14, 2.15, 2.16], "Be": [2.27, 2.31, 2.36, 2.39]}, "guest_off_its_site_Å": 0.39, "largest_move_of_a_host_atom_Å": 0.67, "the_cell's_moment_μB": 1, "moment_on_the_guest_μB": 0.58, "highest_filled_orbital": {"eV": 5.94, "percent_on_the_guest": 63}, "lowest_empty_orbital": {"eV": 7.09, "percent_on_the_guest": 74}}, "-4": {"is_settled": false, "nearest_atoms_Å": {"O": [2.01, 2.15, 2.16, 2.16], "Be": [2.27, 2.29, 2.32, 2.34, 2.35, 2.36, 2.36]}, "guest_off_its_site_Å": 0.32, "largest_move_of_a_host_atom_Å": 0.68, "the_cell's_moment_μB": 0, "highest_filled_orbital": {"eV": 5.77, "percent_on_the_guest": 56}, "lowest_empty_orbital": {"eV": 7.11, "percent_on_the_guest": 73}}}}, "HSE06": {"moments_and_shares": "Hirshfeld's and Voronoi's, in our DFT code", "nearest_atoms_of_the_replaced_atom_Å": {"O": [1.64, 1.64, 1.64, 1.65]}, "by_charge": {"+4": {"nearest_atoms_Å": {"O": [1.78, 1.78, 1.78, 1.81, 2.13]}, "guest_off_its_site_Å": 0.24, "largest_move_of_a_host_atom_Å": 0.38, "the_cell's_moment_μB": 0, "highest_filled_orbital": {"eV": -0.39, "percent_on_the_guest": 0}, "lowest_empty_orbital": {"eV": 3.62, "percent_on_the_guest": 56}}, "+3": {"nearest_atoms_Å": {"O": [1.77, 1.84, 1.85, 1.92, 2.12]}, "guest_off_its_site_Å": 0.29, "largest_move_of_a_host_atom_Å": 0.32, "the_cell's_moment_μB": 1, "moment_on_the_guest_μB": 0.73, "highest_filled_orbital": {"eV": 1.87, "percent_on_the_guest": 58}, "lowest_empty_orbital": {"eV": 4.12, "percent_on_the_guest": 59}}, "+2": {"nearest_atoms_Å": {"O": [1.88, 1.88, 1.88, 2.0, 2.21]}, "guest_off_its_site_Å": 0.27, "largest_move_of_a_host_atom_Å": 0.31, "the_cell's_moment_μB": 2, "moment_on_the_guest_μB": 1.47, "highest_filled_orbital": {"eV": 2.48, "percent_on_the_guest": 61}, "lowest_empty_orbital": {"eV": 5.96, "percent_on_the_guest": 62}}, "+1": {"nearest_atoms_Å": {"O": [1.88, 1.94, 1.95, 2.08, 2.29]}, "guest_off_its_site_Å": 0.33, "largest_move_of_a_host_atom_Å": 0.39, "the_cell's_moment_μB": 1, "moment_on_the_guest_μB": 0.73, "highest_filled_orbital": {"eV": 4.59, "percent_on_the_guest": 64}, "lowest_empty_orbital": {"eV": 6.75, "percent_on_the_guest": 61}}, "0": {"nearest_atoms_Å": {"O": [1.97, 1.97, 1.97, 2.18, 2.31], "Be": [2.45, 2.45, 2.45]}, "guest_off_its_site_Å": 0.42, "largest_move_of_a_host_atom_Å": 0.42, "the_cell's_moment_μB": 0, "highest_filled_orbital": {"eV": 5.15, "percent_on_the_guest": 61}, "lowest_empty_orbital": {"eV": 7.88, "percent_on_the_guest": 51}}, "-1": {"nearest_atoms_Å": {"O": [1.97, 2.05, 2.06, 2.28, 2.29], "Be": [2.2]}, "guest_off_its_site_Å": 0.59, "largest_move_of_a_host_atom_Å": 0.65, "the_cell's_moment_μB": 1, "moment_on_the_guest_μB": 0.66, "highest_filled_orbital": {"eV": 5.97, "percent_on_the_guest": 54}, "lowest_empty_orbital": {"eV": 8.26, "percent_on_the_guest": 45}}, "-2": {"nearest_atoms_Å": {"O": [1.85, 2.14, 2.14, 2.16]}, "guest_off_its_site_Å": 0.51, "largest_move_of_a_host_atom_Å": 0.71, "the_cell's_moment_μB": 0, "highest_filled_orbital": {"eV": 5.58, "percent_on_the_guest": 50}, "lowest_empty_orbital": {"eV": 8.33, "percent_on_the_guest": 47}}, "-3": {"nearest_atoms_Å": {"O": [1.92, 2.14, 2.16, 2.16], "Be": [2.26, 2.29, 2.34, 2.35]}, "guest_off_its_site_Å": 0.38, "largest_move_of_a_host_atom_Å": 0.65, "the_cell's_moment_μB": 1, "moment_on_the_guest_μB": 0.55, "highest_filled_orbital": {"eV": 6.24, "percent_on_the_guest": 43}, "lowest_empty_orbital": {"eV": 8.3, "percent_on_the_guest": 49}}, "-4": {"nearest_atoms_Å": {"O": [2.01, 2.13, 2.14, 2.14], "Be": [2.27, 2.29, 2.31, 2.34, 2.35, 2.36, 2.36]}, "guest_off_its_site_Å": 0.32, "largest_move_of_a_host_atom_Å": 0.68, "the_cell's_moment_μB": 0, "highest_filled_orbital": {"eV": 6.02, "percent_on_the_guest": 36}, "lowest_empty_orbital": {"eV": 8.35, "percent_on_the_guest": 47}}}}, "DD-RSH-CAM": {"moments_and_shares": "Hirshfeld's and Voronoi's, in our DFT code", "nearest_atoms_of_the_replaced_atom_Å": {"O": [1.64, 1.64, 1.64, 1.65]}, "by_charge": {"+4": {"nearest_atoms_Å": {"O": [1.77, 1.77, 1.77, 1.8, 2.11]}, "guest_off_its_site_Å": 0.23, "largest_move_of_a_host_atom_Å": 0.43, "the_cell's_moment_μB": 0, "highest_filled_orbital": {"eV": -0.43, "percent_on_the_guest": 0}, "lowest_empty_orbital": {"eV": 5.94, "percent_on_the_guest": 57}}, "+3": {"nearest_atoms_Å": {"O": [1.77, 1.84, 1.85, 1.93, 2.08]}, "guest_off_its_site_Å": 0.29, "largest_move_of_a_host_atom_Å": 0.37, "the_cell's_moment_μB": 1, "moment_on_the_guest_μB": 0.75, "highest_filled_orbital": {"eV": 1.88, "percent_on_the_guest": 58}, "lowest_empty_orbital": {"eV": 6.42, "percent_on_the_guest": 59}}, "+2": {"nearest_atoms_Å": {"O": [1.87, 1.87, 1.87, 2.0, 2.18]}, "guest_off_its_site_Å": 0.26, "largest_move_of_a_host_atom_Å": 0.3, "the_cell's_moment_μB": 2, "moment_on_the_guest_μB": 1.51, "highest_filled_orbital": {"eV": 2.54, "percent_on_the_guest": 62}, "lowest_empty_orbital": {"eV": 8.47, "percent_on_the_guest": 62}}, "+1": {"nearest_atoms_Å": {"O": [1.87, 1.94, 1.95, 2.08, 2.29]}, "guest_off_its_site_Å": 0.31, "largest_move_of_a_host_atom_Å": 0.38, "the_cell's_moment_μB": 1, "moment_on_the_guest_μB": 0.75, "highest_filled_orbital": {"eV": 4.94, "percent_on_the_guest": 66}, "lowest_empty_orbital": {"eV": 9.22, "percent_on_the_guest": 60}}, "0": {"nearest_atoms_Å": {"O": [1.97, 1.97, 1.97, 2.18, 2.31]}, "guest_off_its_site_Å": 0.39, "largest_move_of_a_host_atom_Å": 0.41, "the_cell's_moment_μB": 0, "highest_filled_orbital": {"eV": 5.63, "percent_on_the_guest": 63}, "lowest_empty_orbital": {"eV": 10.33, "percent_on_the_guest": 50}}, "-1": {"nearest_atoms_Å": {"O": [1.96, 2.06, 2.07, 2.29, 2.29], "Be": [2.21]}, "guest_off_its_site_Å": 0.59, "largest_move_of_a_host_atom_Å": 0.65, "the_cell's_moment_μB": 1, "moment_on_the_guest_μB": 0.7, "highest_filled_orbital": {"eV": 6.44, "percent_on_the_guest": 56}, "lowest_empty_orbital": {"eV": 10.66, "percent_on_the_guest": 44}}, "-2": {"nearest_atoms_Å": {"O": [1.84, 2.14, 2.14, 2.15]}, "guest_off_its_site_Å": 0.49, "largest_move_of_a_host_atom_Å": 0.69, "the_cell's_moment_μB": 0, "highest_filled_orbital": {"eV": 6.21, "percent_on_the_guest": 50}, "lowest_empty_orbital": {"eV": 10.71, "percent_on_the_guest": 46}}, "-3": {"nearest_atoms_Å": {"O": [1.91, 2.13, 2.16, 2.16], "Be": [2.25, 2.29, 2.32, 2.34]}, "guest_off_its_site_Å": 0.35, "largest_move_of_a_host_atom_Å": 0.63, "the_cell's_moment_μB": 1, "moment_on_the_guest_μB": 0.58, "highest_filled_orbital": {"eV": 6.73, "percent_on_the_guest": 43}, "lowest_empty_orbital": {"eV": 10.65, "percent_on_the_guest": 48}}, "-4": {"nearest_atoms_Å": {"O": [2.02, 2.14, 2.15, 2.15], "Be": [2.26, 2.3, 2.31, 2.34, 2.34, 2.35, 2.38]}, "guest_off_its_site_Å": 0.31, "largest_move_of_a_host_atom_Å": 0.68, "the_cell's_moment_μB": 0, "highest_filled_orbital": {"eV": 6.57, "percent_on_the_guest": 35}, "lowest_empty_orbital": {"eV": 10.68, "percent_on_the_guest": 46}}}}}, "structure": {"host": {"relaxed_in": "r²SCAN", "relaxed_by": "our DFT code", "cell": {"a": 2.691, "c": 4.371}, "sites": [["Be", "2b", "1/3", "2/3", 0], ["O", "2b", "1/3", "2/3", 0.3777]], "starting_structure": "a measured one from the Crystallography Open Database"}, "defect_in_r²SCAN": {"supercell_vectors_Å": [[6.727, 6.991, 0.0], [-2.691, 9.321, 0.0], [4.036, 2.33, 8.741]], "the_16_nearest_atoms_from_the_guest_by_charge_Å": {"+4": [["O", 1.54, -0.88, -0.28], ["O", -1.54, -0.88, -0.29], ["O", 0.01, 1.78, -0.28], ["O", 0.0, 0.01, 1.83], ["O", 0.0, 0.01, -2.13], ["Be", -1.45, -0.83, -2.18], ["Be", 0.0, 1.67, -2.19], ["Be", 1.44, -0.83, -2.2], ["Be", -1.41, -2.52, 0.31], ["Be", 1.39, -2.53, 0.31], ["Be", 2.89, 0.05, 0.31], ["Be", -2.9, 0.07, 0.31], ["Be", 1.5, 2.48, 0.31], ["Be", -1.49, 2.49, 0.31], ["Be", 1.5, -0.87, 2.51], ["Be", -1.51, -0.85, 2.51]], "+3": [["O", 0.02, 1.78, -0.23], ["O", -1.53, -0.99, -0.29], ["O", 1.55, -0.98, -0.29], ["O", 0.01, -0.08, 1.93], ["O", 0.01, -0.07, -2.14], ["Be", -1.45, -0.92, -2.04], ["Be", 1.47, -0.92, -2.04], ["Be", 0.02, 1.59, -2.16], ["Be", -1.46, 2.42, 0.35], ["Be", -2.83, -0.04, 0.33], ["Be", 1.5, 2.41, 0.35], ["Be", 2.86, -0.06, 0.33], ["Be", -1.39, -2.55, 0.34], ["Be", 1.4, -2.56, 0.33], ["Be", 0.01, 1.58, 2.53], ["Be", -1.4, -0.88, 2.52]], "+2": [["O", -1.61, -0.92, -0.34], ["O", 1.62, -0.92, -0.34], ["O", 0.01, 1.86, -0.34], ["O", 0.01, 0.01, 2.0], ["O", 0.01, 0.01, -2.26], ["Be", -1.46, -0.84, -2.04], ["Be", 1.47, -0.84, -2.04], ["Be", 0.01, 1.7, -2.04], ["Be", -2.83, 0.02, 0.3], ["Be", 1.41, -2.46, 0.3], ["Be", -1.42, -2.46, 0.3], ["Be", -1.41, 2.47, 0.3], ["Be", 1.44, 2.45, 0.3], ["Be", 2.85, 0.01, 0.3], ["Be", -1.39, -0.79, 2.49], ["Be", 1.39, -0.8, 2.49]], "+1, not settled": [["O", -1.62, -0.91, -0.32], ["O", 1.71, -0.87, -0.3], ["O", 0.08, 1.94, -0.3], ["O", 0.06, 0.05, 2.1], ["O", 0.06, 0.05, -2.3], ["Be", -1.41, -0.79, -1.99], ["Be", 1.52, -0.79, -1.95], ["Be", 0.06, 1.74, -1.94], ["Be", -1.38, -2.4, 0.34], ["Be", -2.78, 0.06, 0.34], ["Be", 1.47, -2.36, 0.34], ["Be", -1.31, 2.5, 0.34], ["Be", 1.47, 2.48, 0.34], ["Be", 2.88, 0.04, 0.34], ["Be", -1.31, -0.73, 2.54], ["Be", 1.42, -0.74, 2.53]], "0": [["O", 0.0, 1.97, -0.2], ["O", 1.71, -0.98, -0.2], ["O", -1.71, -0.99, -0.2], ["O", 0.0, 0.0, 2.17], ["O", 0.0, 0.0, -2.31], ["Be", 0.0, 1.65, -1.81], ["Be", 1.43, -0.82, -1.81], ["Be", -1.43, -0.82, -1.81], ["Be", 1.41, -2.42, 0.44], ["Be", 1.39, 2.43, 0.44], ["Be", -2.8, -0.01, 0.44], ["Be", -1.38, 2.45, 0.44], ["Be", 2.81, -0.03, 0.44], ["Be", -1.43, -2.42, 0.45], ["Be", 1.34, -0.78, 2.6], ["Be", -1.34, -0.77, 2.6]], "-1": [["O", 0.0, 1.98, 0.02], ["O", -1.61, -1.27, -0.15], ["O", 1.6, -1.28, -0.15], ["Be", 0.0, 1.58, -1.55], ["O", 0.0, -0.17, 2.25], ["O", 0.0, -0.49, -2.26], ["Be", 1.41, -1.11, -1.75], ["Be", -1.42, -1.1, -1.75], ["Be", -2.67, -0.24, 0.49], ["Be", 1.43, 2.26, 0.57], ["Be", -1.43, 2.26, 0.57], ["Be", 2.69, -0.28, 0.5], ["O", 2.66, 1.3, -0.02], ["O", -2.68, 1.35, -0.03], ["Be", 0.0, 1.35, 2.7], ["Be", -1.39, -2.65, 0.51]], "-2": [["O", -0.02, 0.12, 1.84], ["O", -0.02, 1.77, -1.21], ["O", -1.53, -0.8, -1.27], ["O", 1.52, -0.82, -1.29], ["Be", -1.09, -2.05, -0.38], ["Be", 1.09, -2.07, -0.39], ["Be", 1.44, -0.86, 1.68], ["Be", -1.46, -0.85, 1.69], ["Be", -0.01, 1.73, 1.85], ["Be", 2.64, 0.01, -0.54], ["Be", -2.68, 0.01, -0.55], ["Be", 1.33, 2.35, -0.56], ["Be", -1.35, 2.36, -0.55], ["O", 1.34, 2.35, 1.15], ["O", -1.35, 2.36, 1.15], ["O", 2.77, -0.01, 1.17]], "-3": [["O", -0.07, 0.04, 1.92], ["O", -0.07, 1.81, -1.14], ["O", 1.53, -0.91, -1.21], ["O", -1.61, -0.88, -1.15], ["Be", 2.26, 0.11, -0.23], ["Be", 1.02, -2.06, -0.23], ["Be", 1.4, -0.84, 1.7], ["Be", -1.09, -2.11, -0.26], ["Be", 1.29, 2.1, -0.33], ["Be", -1.39, -0.88, 1.87], ["Be", 0.05, 1.63, 1.9], ["Be", -1.36, 2.36, -0.45], ["Be", -2.74, -0.04, -0.46], ["O", -1.33, 2.33, 1.26], ["O", -2.69, -0.03, 1.25], ["O", 1.4, 2.37, 1.37]], "-4, not settled": [["O", -0.01, 0.01, 2.01], ["O", 1.58, -0.91, -1.13], ["O", -1.63, -0.9, -1.09], ["O", -0.05, 1.86, -1.1], ["Be", 2.26, 0.13, -0.13], ["Be", 1.04, -2.04, -0.15], ["Be", -1.04, -2.07, -0.14], ["Be", 0.16, 1.56, 1.74], ["Be", 1.28, 1.97, -0.17], ["Be", -1.27, -0.91, 1.77], ["Be", 1.39, -0.82, 1.73], ["Be", -2.74, -0.04, -0.4], ["Be", -1.33, 2.4, -0.39], ["O", -2.66, -0.01, 1.3], ["O", -1.3, 2.34, 1.3], ["Be", -1.37, -0.82, -2.59]]}}}, "notes": {"on all the methods": ["Charges from +4 to −4 were calculated, in a supercell of 104 atoms whose images lie 9.7 Å apart. There, at one mean-value k-point, away from Γ, VASP relaxed 123 defect structures with PBEsol, and then, with r²SCAN, the best at each charge that the defect held. A relaxation stops, often at its first step in the second functional, once it is predicted to gain under 4 meV more in the first or 8 meV in the second (16 after its first step), and that gain is counted. One that runs out of steps may have up to 50 meV left. The size correction (after Kumagai and Oba) uses a static permittivity of 6.7 to 7.5 by axis. Of the structures in PBEsol, 68 began from random distortions, at charges of +4, +3, +2, +1, 0, −1, −2, −3 and −4. Where PBEsol left other forms near the best there, the lowest few were relaxed in r²SCAN too. Last, six in PBEsol began from the best structure of a nearby charge. That stage, with its finds carried to nearby charges, lowered the first supercell's own state by 0.22 eV at −4. Since the first supercell's size can decide between close structures, two more of them, at charges of −3 and −4, were relaxed in r²SCAN in a larger one too. For the charge −4 such a structure lies 0.17 eV (2% of HSE06's gap) below the earlier choice there, and 0.25 eV above it in the first supercell. It takes that one's place in both cells, in another spin that lowers it further in the first. A structure that was replaced didn't go on to the hybrids, in which it could be the lower.", "Only the nearest neighbours are listed, so longer bonds may be left out.", "Every value leaves out spin–orbit coupling, which in r²SCAN hardly changes the host's gap. It is strong in the 5d shell of W, so any level or spin that involves that shell is less sure.", "The host was relaxed with its symmetry kept. On a coarser k-mesh that both codes took, VASP's gap with the supercell's PAW files differs from our DFT code's in HSE06 by +0.000 eV (+0.0%), and in DD-RSH-CAM by −0.006 eV (−0.1%).", "DD-RSH-CAM's share of exact exchange comes from the electronic permittivity in r²SCAN, and wasn't made self-consistent. Fitted to the screening in the random-phase approximation on r²SCAN's bands, its inverse range is 1.55 Å⁻¹.", "The search can still miss a lower structure. In 91 settled defects of a random sample, twelve further random starting structures at each charge that they held lowered the least energy at some Fermi level by over 0.1 eV in 11, in r²SCAN's first supercell. The median of those falls was 0.4 eV (17% of the gap), and the largest 1.9 eV. Counting unstable charges too, 27 of 424 states fell by over 0.1 eV. This record's values include no such further random structures.", "At a charge of −4, the stage with random starts replaced the search's earlier state, for a gain of under 0.5 eV. That earlier state may not have gone on to any larger supercell or hybrid, where it could be the lower. ", "To scale any error here, 0.1 eV is 1% of this crystal's gap in HSE06. The tests and other runs of ours that the methods' notes cite mostly used earlier builds of the programs."], "on r²SCAN": ["Aligned by the mean electrostatic potential, HSE06's valence-band top lies 0.89 eV below r²SCAN's, and its conduction-band bottom 0.10 eV above r²SCAN's, whose gap is 8.57 eV with the supercell's settings. Unless it is said below, a deep level stays put while those edges move, so its depth changes by that edge's shift.", "With r²SCAN, VASP also relaxed the states that are stable or nearly so in a larger supercell, of 224 atoms whose images lie 12.5 Å apart, and corrected them likewise. That changed their energies by −0.40 eV at +4, −0.28 eV at +3, −0.14 eV at +2, −0.08 eV at +1, −0.08 eV at 0, −0.19 eV at −1, −0.34 eV at −2, −0.68 eV at −3 and −0.98 eV at −4. The results include those changes, while the structures and the relaxation that follows a capture are the first cell's. Any other charge takes the change of the nearest one that was repeated, or of that one's earlier structure where the larger cell chose another. Counting from the valence-band top, and with the structures that the larger cell chose, the first cell alone gave (+4/+3) at 1.12 eV; (+3/+2) at 2.05 eV; (+2/+1) at 4.55 eV; (+1/0) at 5.78 eV; (0/−1) at 7.25 eV; (−1/−2) at 8.01 eV; (−2/−3) at 8.80 eV; (−3/−4) at 9.14 eV. A still larger cell might move (+4/+3), (+3/+2), (0/−1), (−1/−2), (−2/−3) and (−3/−4) by up to as much again, either way.", "At a charge of +4, it has 5 O at 1.79 to 2.13 Å, where Be had 4 O at 1.64 Å. At a charge of +3, with one unpaired electron and 83% of the atoms' spin on one W, it has 5 O at 1.79 to 2.14 Å, where Be had 4 O at 1.64 Å, and lies 0.3 Å off the site. At a charge of +2, with two unpaired electrons and 87% of the atoms' spin on one W, it has 5 O at 1.88 to 2.26 Å, where Be had 4 O at 1.64 Å, and lies 0.3 Å off the site. At a charge of +1, with one unpaired electron and 87% of the atoms' spin on one W, it has 4 O at 1.88 to 2.10 Å, where Be had 4 O at 1.64 Å, and lies 0.3 Å off the site. At a charge of 0, it has 5 O at 1.98 to 2.31 Å, where Be had 4 O at 1.64 Å, and lies 0.4 Å off the site.", "At a charge of +2 the defect can capture an electron from the conduction-band bottom, which frees 4.96 eV. The atoms then move, by 1.3 amu^½ Å in mass-weighted distance, and give 1.08 eV to phonons, so the emission peaks at 3.88 eV. Of that relaxation, 0.44 eV is the correction for the cell's size, mostly for the ions' polarisation beyond it. The motion and its forces are only those within the cell. By the forces that set off that motion, the phonons' mean energy is 108 meV, and so the Huang–Rhys factor is 10. That makes the band 0.80 eV wide at half its height in the cold, and 0.82 eV at 300 K. The two states' parabolas cross 3.5 eV up, which is the classical barrier to capture without light. Any error in HSE06's gap passes into these energies. Stiff modes rule the phonons' mean energy, so the Huang–Rhys factor is a lower bound. This isn't the light of a transition within W's own d or f shells, which wasn't calculated. In our tests of an earlier version of this method in GaN, emission peaks were 0.15 to 0.9 eV too low, or 4 to 26% of its gap.", "Where W has a partly filled d or f shell, its levels are less sure, since r²SCAN misplaces such a shell. The spin isn't settled, since in the first supercell, with three unpaired electrons the charge of +1 lies only about 0.12 eV higher than with one; and with two unpaired electrons the charge of −4 lies only about 0.02 eV higher than with none. The search stops at a charge of −4, though the defect may have room for more electrons. So a level may be missing, and the formation energy too high where the Fermi level is high.", "O₂ is taken as no richer than at 1000 K and 1 bar, and all else is at 0 K. With the Fermi level less than 1.29 eV above the valence-band top its energy is below zero, so it would form until it had pushed the Fermi level back.", "The size correction reaches 5.4 eV in the first supercell, so the energy at a charge of +4, +3, +2, −3 and −4 is less sure. Its structure at a charge of −1, −2, −3 and −4 isn't described here, and may differ by bonds that are broken or made. HSE06 often makes so wide a gap too narrow, by a few tenths of an eV or, in the widest, by over 2 eV, so levels may lie further from one edge or both than is given, and one just inside the true gap may be missed. The edges' error also passes into the formation energies of charged states, and of those with a shallow or localised carrier.", "The chemical potentials rest on energies at 0 K in r²SCAN, by our DFT code, of the elements, the host and any competing phases, each relaxed within its symmetry and searched for lower magnetic states in small cells. Those phases were picked from lists of known and predicted crystals by earlier calculations and learned potentials' estimates, so one may have been missed. Unmeasured cells that seem to be only the host with a little of the guest weren't counted."], "on HSE06": ["Our DFT code then relaxed the perfect cell and 13 of the defect's structures in HSE06, on the same lattice. The perfect cell's atoms hardly moved. The valence-band top and the gap of 9.56 eV are HSE06's by our DFT code for the crystal's own cell, whose atoms were relaxed likewise, but on a k-mesh and with its symmetry kept. That hardly changed the gap.", "At each structure's end our DFT code searched for a lower electronic state, with the net spin free. The atoms were held in that search, so it can miss a state that is lower only once they have moved. For the states that count it found none more than 0.03 eV lower.", "With r²SCAN, VASP also relaxed the states that are stable or nearly so in a larger supercell, of 224 atoms whose images lie 12.5 Å apart, and corrected them likewise. That changed their energies by −0.40 eV at +4, −0.28 eV at +3, −0.14 eV at +2, −0.08 eV at +1, −0.08 eV at 0, −0.19 eV at −1, −0.34 eV at −2, −0.68 eV at −3 and −0.98 eV at −4. HSE06 wasn't run in that cell, and its energies at those charges are given the same changes. A still larger cell might move a level by up to as much again, either way. Any other charge takes the change of the nearest one that was repeated, or of that one's earlier structure where the larger cell chose another.", "As the Fermi level rises through the gap, the defect's charge goes from +4 to +3, then +2, then +1, then 0, then −1, then −2, then −3, then −4. (+4/+3) lies 1.02 eV above the valence-band top and 8.55 eV below the conduction-band bottom. (+3/+2) lies 2.09 eV above the valence-band top and 7.48 eV below the conduction-band bottom. (+2/+1) lies 4.47 eV above the valence-band top and 5.09 eV below the conduction-band bottom. (+1/0) lies 5.66 eV above the valence-band top and 3.91 eV below the conduction-band bottom. (0/−1) lies 7.11 eV above the valence-band top and 2.45 eV below the conduction-band bottom. (−1/−2) lies 7.73 eV above the valence-band top and 1.84 eV below the conduction-band bottom. (−2/−3) lies 8.35 eV above the valence-band top and 1.22 eV below the conduction-band bottom. (−3/−4) lies 8.66 eV above the valence-band top and 0.90 eV below the conduction-band bottom.", "Counting from the valence-band top, the study from r²SCAN's energies, in the same gap, has (+4/+3) at 1.25 eV; (+3/+2) at 2.19 eV; (+2/+1) at 4.60 eV; (+1/0) at 5.78 eV; (0/−1) at 7.14 eV; (−1/−2) at 7.87 eV; (−2/−3) at 8.45 eV; (−3/−4) at 8.84 eV.", "At a charge of +4, it has 5 O at 1.78 to 2.13 Å, where Be had 4 O at 1.64 Å. At a charge of +3, with one unpaired electron and 73% of the atoms' spin on one W, it has 5 O at 1.77 to 2.12 Å, where Be had 4 O at 1.64 Å, and lies 0.3 Å off the site. At a charge of +2, with two unpaired electrons and 74% of the atoms' spin on one W, it has 5 O at 1.88 to 2.21 Å, where Be had 4 O at 1.64 Å, and lies 0.3 Å off the site. At a charge of +1, with one unpaired electron and 73% of the atoms' spin on one W, it has 5 O at 1.88 to 2.29 Å, where Be had 4 O at 1.64 Å, and lies 0.3 Å off the site. At a charge of 0, it has 5 O at 1.97 to 2.31 Å, where Be had 4 O at 1.64 Å, and lies 0.4 Å off the site.", "The defect's own relaxation in HSE06 gained 0.04 eV at +4, 0.02 eV at +3, 0.02 eV at +2, 0.01 eV at +1, 0.01 eV at 0, 0.03 eV at −1, 0.02 eV at −2, 0.03 eV at −3 and 0.01 eV at −4.", "At a charge of +2 the defect can capture an electron from the conduction-band bottom, which frees 5.09 eV. The atoms then move, by 1.4 amu^½ Å in mass-weighted distance, and give 1.11 eV to phonons, so the emission peaks at 3.98 eV. Of that relaxation, 0.43 eV is the correction for the cell's size, mostly for the ions' polarisation beyond it. The motion and its forces are only those within the cell. By the forces that set off that motion, the phonons' mean energy is 107 meV, and so the Huang–Rhys factor is 10. That makes the band 0.81 eV wide at half its height in the cold, and 0.82 eV at 300 K. The two states' parabolas cross 3.6 eV up, which is the classical barrier to capture without light. Any error in HSE06's gap passes into these energies. Stiff modes rule the phonons' mean energy, so the Huang–Rhys factor is a lower bound. This isn't the light of a transition within W's own d or f shells, which wasn't calculated. This hybrid's light, as it's calculated here, wasn't checked against measurement.", "Where W has a partly filled d or f shell, its levels are less sure, since its starting structures and spins come from semilocal functionals, and a hybrid too can misplace such a shell. The search stops at a charge of −4, though the defect may have room for more electrons. So a level may be missing where the Fermi level is high.", "HSE06 often makes so wide a gap too narrow, by a few tenths of an eV or, in the widest, by over 2 eV, so levels may lie further from one edge or both than is given, and one just inside the true gap may be missed."], "on DD-RSH-CAM": ["Our DFT code then relaxed the perfect cell and 13 of the defect's structures in DD-RSH-CAM, on the same lattice. The perfect cell's atoms hardly moved. The valence-band top and the gap of 11.66 eV are DD-RSH-CAM's by our DFT code for the crystal's own cell, whose atoms were relaxed likewise, but on a k-mesh and with its symmetry kept. That narrowed the gap by 0.01 eV. DD-RSH-CAM's share of exact exchange falls from 100% at short range to 34% at long range, which is the inverse of the crystal's electronic permittivity, and is half way between at 0.3 Å.", "At each structure's end our DFT code searched for a lower electronic state, with the net spin free. The atoms were held in that search, so it can miss a state that is lower only once they have moved. For the states that count it found none more than 0.03 eV lower.", "With r²SCAN, VASP also relaxed the states that are stable or nearly so in a larger supercell, of 224 atoms whose images lie 12.5 Å apart, and corrected them likewise. That changed their energies by −0.40 eV at +4, −0.28 eV at +3, −0.14 eV at +2, −0.08 eV at +1, −0.08 eV at 0, −0.19 eV at −1, −0.34 eV at −2, −0.68 eV at −3 and −0.98 eV at −4. DD-RSH-CAM wasn't run in that cell, and its energies at those charges are given the same changes. A still larger cell might move a level by up to as much again, either way. Any other charge takes the change of the nearest one that was repeated, or of that one's earlier structure where the larger cell chose another.", "As the Fermi level rises through the gap, the defect's charge goes from +4 to +3, then +2, then +1, then 0, then −1, then −2, then −3, then −4. (+4/+3) lies 2.16 eV above the valence-band top and 9.50 eV below the conduction-band bottom. (+3/+2) lies 3.28 eV above the valence-band top and 8.38 eV below the conduction-band bottom. (+2/+1) lies 5.95 eV above the valence-band top and 5.72 eV below the conduction-band bottom. (+1/0) lies 7.15 eV above the valence-band top and 4.51 eV below the conduction-band bottom. (0/−1) lies 8.61 eV above the valence-band top and 3.06 eV below the conduction-band bottom. (−1/−2) lies 9.35 eV above the valence-band top and 2.31 eV below the conduction-band bottom. (−2/−3) lies 9.80 eV above the valence-band top and 1.86 eV below the conduction-band bottom. (−3/−4) lies 10.14 eV above the valence-band top and 1.52 eV below the conduction-band bottom.", "Counting from the valence-band top, the study from r²SCAN's energies, in HSE06's gap of 9.6 eV, has (+4/+3) at 1.25 eV; (+3/+2) at 2.19 eV; (+2/+1) at 4.60 eV; (+1/0) at 5.78 eV; (0/−1) at 7.14 eV; (−1/−2) at 7.87 eV; (−2/−3) at 8.45 eV; (−3/−4) at 8.84 eV. That puts (+4/+3) 8.32 eV, (+3/+2) 7.38 eV, (+2/+1) 4.96 eV, (+1/0) 3.79 eV, (0/−1) 2.42 eV, (−1/−2) 1.70 eV, (−2/−3) 1.11 eV and (−3/−4) 0.73 eV below HSE06's conduction-band bottom.", "At a charge of +4, it has 5 O at 1.77 to 2.11 Å, where Be had 4 O at 1.64 Å. At a charge of +3, with one unpaired electron and 75% of the atoms' spin on one W, it has 5 O at 1.77 to 2.08 Å, where Be had 4 O at 1.64 Å, and lies 0.3 Å off the site. At a charge of +2, with two unpaired electrons and 76% of the atoms' spin on one W, it has 5 O at 1.87 to 2.18 Å, where Be had 4 O at 1.64 Å, and lies 0.3 Å off the site. At a charge of +1, with one unpaired electron and 75% of the atoms' spin on one W, it has 5 O at 1.87 to 2.29 Å, where Be had 4 O at 1.64 Å, and lies 0.3 Å off the site. At a charge of 0, it has 5 O at 1.97 to 2.31 Å, where Be had 4 O at 1.64 Å, and lies 0.4 Å off the site.", "The defect's own relaxation in DD-RSH-CAM gained 0.12 eV at +4, 0.07 eV at +3, 0.07 eV at +2, 0.02 eV at +1, 0.03 eV at 0, 0.05 eV at −1, 0.05 eV at −2, 0.07 eV at −3 and 0.04 eV at −4.", "At a charge of +1 the defect can capture a hole from the valence-band top, which frees 5.95 eV. The atoms then move, by 1.4 amu^½ Å in mass-weighted distance, and give 1.19 eV to phonons, so the emission peaks at 4.75 eV. Of that relaxation, 0.48 eV is the correction for the cell's size, mostly for the ions' polarisation beyond it. The motion and its forces are only those within the cell. By the forces that set off that motion, the phonons' mean energy is 105 meV, and so the Huang–Rhys factor is 11. That makes the band 0.84 eV wide at half its height in the cold, and 0.85 eV at 300 K. The two states' parabolas cross 4.7 eV up, which is the classical barrier to capture without light. Any error in DD-RSH-CAM's gap passes into these energies. Stiff modes rule the phonons' mean energy, so the Huang–Rhys factor is a lower bound. This isn't the light of a transition within W's own d or f shells, which wasn't calculated. This hybrid's light, as it's calculated here, wasn't checked against measurement.", "Where W has a partly filled d or f shell, its levels are less sure, since its starting structures and spins come from semilocal functionals, and a hybrid too can misplace such a shell. The search stops at a charge of −4, though the defect may have room for more electrons. So a level may be missing where the Fermi level is high.", "In our tests on oxides of Zn, Cd or main-group metals, DD-RSH-CAM's gap was usually wider than the measured one, in nine of them by 0.7 eV on average. So this gap may be too wide, and levels may lie nearer one edge or both than is given."]}, "run_times": ["HSE06 single point, with a search for lower states, in our DFT code, 2 runs (104 atoms): 123 to 2,072 s each on 8 vCPUs (AMD EPYC, Intel Xeon).", "HSE06 relaxation, with a search for lower states, in our DFT code, 14 runs (104 atoms): 61 to 1,838 s each on 8 vCPUs (AMD EPYC, Intel Xeon).", "HSE06 band edges of the host in our DFT code, 2 runs (4 atoms): 5 to 6 s each on 16 vCPUs (AMD EPYC).", "HSE06 relaxation of the host's own cell in our DFT code (4 atoms): 7 s on 8 vCPUs (AMD EPYC).", "DD-RSH-CAM single point, with a search for lower states, in our DFT code, 2 runs (104 atoms): 230 to 888 s each on 8 vCPUs (AMD EPYC, Intel Xeon).", "DD-RSH-CAM relaxation, with a search for lower states, in our DFT code, 14 runs (104 atoms): 119 to 7,979 s each on 8 vCPUs (AMD EPYC, Intel Xeon).", "DD-RSH-CAM band edges of the host in our DFT code (4 atoms): 6 s on 16 vCPUs (AMD EPYC).", "DD-RSH-CAM relaxation of the host's own cell in our DFT code (4 atoms): 14 s on 8 vCPUs (AMD EPYC).", "DD-RSH-CAM band edges of the host in our DFT code (4 atoms): 28 s on 8 vCPUs (Intel Xeon).", "HSE06 single point of a reference in our DFT code, 2 runs (1 to 2 atoms): 10 to 19 s each on 8 vCPUs (AMD EPYC).", "r²SCAN single point, with a search for lower states, in our DFT code, 10 runs (104 atoms): 30 to 203 s each on 8 vCPUs (AMD EPYC, Intel Xeon).", "r²SCAN single point of a reference in our DFT code, 2 runs (1 to 2 atoms): 3 to 4 s each on 8 vCPUs (AMD EPYC).", "G₀W₀ of the host in our DFT code (4 atoms): 12 s on 16 vCPUs (Intel Xeon).", "G₀W₀ of a doped supercell in our DFT code, 4 runs (104 atoms): 37 to 198 s each on 16 vCPUs (AMD EPYC, Intel Xeon)."]}